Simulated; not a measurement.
{"formula": "FrK4Br5", "space_group": "Immm", "property": "refractive index and optical absorption", "method": {"name": "r²SCAN+rVV10 by independent particles, moved to HSE06's gap, without excitons, local fields, phonons or spin–orbit coupling", "program": "dft", "known_error": "In our tests on 54 crystals with direct gaps over 1.2 eV, it missed the refractive index measured below the gap by 3% on average, while Abbe numbers were about a quarter too high, and absorption near the edge was often only half the measured."}, "notes": ["The onsets rest on HSE06's gap, which is too narrow in such halides, and leave out excitons, which lower a real edge and so take back part of that error. In our tests on five, that gap lay from 1.5 eV under the measured edge of absorption to 0.3 above it.", "The remaining notes are on the crystal's structure and ground state.", "Nearly all the compounds of Fr from which the hull is built are copies of like elements' compounds, so a missing competing phase is likelier than usual.", "The gap of a halide in r²SCAN+rVV10 is typically 25 to 35% too narrow, by our tests.", "With spin–orbit coupling a gap in r²SCAN+rVV10 is usually too narrow, so it needn't be nearer the real one than the gap without."], "caution": "Some of these results are doubtful; see the notes after them.", "values": {"refractive_index_at_long_wavelengths": 1.62, "electronic_permittivity": 2.63, "refractive_index_at_589_nm": 1.65, "refractive_index_at_589_nm_by_polarisation": {"along a": 1.64, "along b": 1.65, "along c": 1.65}, "birefringence_at_long_wavelengths": 0.004, "birefringence_at_589_nm": 0.005, "abbe_number": 37, "onset_of_direct_absorption_at_1_per_μm_eV": 5.41, "onset_above_band_gap_eV": 0.17, "onset_of_direct_absorption_at_10_per_μm_eV": 6.28, "direct_absorption_at_589_nm_per_μm": 0, "efficiency_of_an_ideal_solar_cell_0.5_μm_thick_by_direct_absorption_percent": 0.0}, "structure": {"cell": {"a": 4.698, "b": 6.815, "c": 23.902}, "sites": [["Fr", "2a", 0, 0, 0], ["K", "4i", 0, 0, 0.2068], ["K", "4i", 0, 0, 0.3975], ["Br", "2d", 0.5, 0, 0.5], ["Br", "4j", 0.5, 0, 0.1142], ["Br", "4j", 0.5, 0, 0.3025]], "relaxed_in": "r²SCAN+rVV10", "starting_structure": "a guess, made by putting other elements into another crystal's structure, with its cell estimated from like compounds, by learned potentials and a fit to DFT's volumes"}, "ground_state": {"method": "r²SCAN+rVV10", "program": "dft", "energy_above_hull_meV_per_atom": 35, "magnetic_order": "none"}, "notes_on_the_results": {"notes": ["Every transition is moved up by 0.65 eV, which makes the least direct gap 5.28 eV, as in HSE06. The band gap in HSE06 is 5.23 eV, and without phonons nothing is absorbed between the two.", "The transition across r²SCAN+rVV10's least direct gap, at Γ, is weak: its Kane energy 2|p|²/m is 0.92 eV, as a mean over polarisations (0.00 along a, 2.8 along b and 0.00 along c). The first transition at that point whose mean Kane energy is 1 eV or more lies 0.13 eV higher.", "Some polarisation reaches 1 per μm at 5.34 eV, and at 5.42 eV all of them do, a spread of 0.08 eV. By axis, it is first reached at 5.41 eV along a, 5.34 eV along b and 5.42 eV along c.", "Up to 12 eV, the mean ε₂, smoothed by 0.1 eV, has peaks of 4.2 at 8.1 eV and 3.8 at 10.5 eV.", "Spin–orbit coupling, which is left out, narrows the least direct gap by 0.17 eV, and may move the onsets by as much."]}, "run_times": {"this_property": ["HSE06 single point with band energies (10 atoms, 15 k-points, bands at 6 k-points): 11 s on 16 vCPUs (AMD EPYC).", "r²SCAN+rVV10 single point with independent-particle optics, 2 runs (10 atoms, 40 k-points): 51 s (1 k-point for the optics, 35 empty bands) and 4.9 min (65 empty bands, k·p interpolation between the k-points) on 4 vCPUs (Intel Xeon).", "Together these used 26 vCPU-minutes."]}}